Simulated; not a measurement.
{"formula": "NaSrYH6", "space_group": "P3", "property": "effective masses", "method": {"name": "r²SCAN without spin–orbit coupling or phonons, as the bare bands' conductivity masses, averaged over each edge's carriers at 300 K", "program": "The DFT code and BoltzTraP2 26.3.1", "known_error": "In our tests against HSE06 with spin–orbit coupling, r²SCAN's mean masses were 8% off for the electrons of 12 semiconductors and 13% off for the holes of nine, which were mostly too light."}, "notes": ["A carrier's mass is the harmonic mean over directions.", "The distance to the next band is the least at one k-point, among the states within 0.1 eV of the edge.", "Coordinates of k are in the reciprocal axes of the conventional cell.", "The remaining notes are on the crystal's structure and ground state.", "The gap in r²SCAN is typically 20 to 30% too narrow, by our tests."], "values": {"electron_mass_mₑ": 0.92, "electron_masses_by_direction_mₑ": {"in the ab plane": 1.3, "along c": 0.6}, "electron_density_of_states_mass_mₑ": 1.6, "effective_density_of_conduction_states_at_300_K_per_cm3": 5.1e+19, "conduction_bottom_at": "near k = (0.33, 0.33, 0.32)", "distance_to_the_next_conduction_band_eV": 0.81, "hole_mass_mₑ": 2.0, "hole_masses_by_direction_mₑ": {"in the ab plane": 2.3, "along c": 1.5}, "hole_density_of_states_mass_mₑ": 4.3, "effective_density_of_valence_states_at_300_K_per_cm3": 2.2e+20, "valence_top_at": "M", "distance_to_the_next_valence_band_eV": 0.14}, "structure": {"cell": {"a": 6.008, "c": 3.6}, "sites": [["Na", "1a", 0, 0, 0], ["Sr", "1b", "1/3", "2/3", 0.1901], ["Y", "1c", "2/3", "1/3", 0.6775], ["H", "3d", 0.0528, 0.6781, 0.6863], ["H", "3d", 0.4196, 0.1148, 0.176]], "relaxed_in": "r²SCAN", "starting_structure": "a calculated one, made by putting other elements into a structure from the Materials Project or the Crystallography Open Database and relaxing it with the learned potential PET-OMat"}, "ground_state": {"method": "r²SCAN", "program": "dft", "energy_above_hull_meV_per_atom": 0, "magnetic_order": "none"}, "run_times": {"this_property": ["r²SCAN single point with band energies, 2 runs (9 atoms, 112 k-points): 5 s (bands at 1 k-point) and 10 s (bands at 92 k-points) on 4 vCPUs (Intel Xeon).", "r²SCAN single point with band energies, 4 runs (9 atoms, 112 k-points): from 6 s (bands at 261 k-points) to 8 s (bands at 320 k-points) on 16 vCPUs (Intel Xeon), summing to 27 s.", "BoltzTraP2, band interpolation and Boltzmann transport (9 atoms, 4 bands, 616 irreducible k-points): 7 s on 4 vCPUs (Intel Xeon).", "Together these used 8.7 vCPU-minutes."]}}